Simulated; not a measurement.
{"formula": "MnTh2N4", "space_group": "I4/mmm", "property": "electric field gradients and quadrupole couplings", "method": {"name": "r²SCAN", "program": "dft", "known_error": "In our tests on 74 crystals, none a known magnet or with a U, 83 quadrupole couplings lay typically 10% from the measured ones, but small ones can be far off, and in four salts with nearly degenerate d orbitals Fe's Mössbauer splittings were mostly 1.6 to 3 times too large."}, "notes": ["The gradients are for atoms at rest. Vzz is the tensor's principal value of largest size. A coupling is the size of eQVzz/h, for the isotope's tabulated quadrupole moment Q (Stone, IAEA, INDC(NDS)-0833, 2021). A site's number counts its element's sites in the structure's order.", "Spin–orbit coupling is left out, which can move the gradients at and beside Th. In our tests it moved some heavy elements' by next to nothing, and Bi's in Bi₂Se₃ by over half.", "We haven't compared a gradient at Th with measurement, so the known error doesn't cover it.", "The gradients are those of the magnetic state, whose order, uneven filling of the orbitals or slight distortion can give a site a gradient or an asymmetry that the structure's symmetry forbids. Where it makes a site's atoms differ, the largest is given. An NQR line leaves out the hyperfine field of that order, which would split it.", "The remaining notes are on the crystal's structure and ground state.", "r²SCAN can choose the wrong magnetic order, or give one to a crystal that really has none."], "caution": "The crystal's structure or ground state is in some doubt; see the notes after the results.", "values": {"sites": {"Mn": {"Vzz_1e21_V_per_m2": 7.04, "asymmetry": 0.03, "Vzz_axis": "along c", "isotope": "55Mn", "quadrupole_coupling_size_MHz": 56.2, "highest_NQR_line_MHz": 16.9}, "Th": {"Vzz_1e21_V_per_m2": -24.7, "asymmetry": 0.02, "isotope": "229Th", "quadrupole_coupling_size_MHz": 1860, "highest_NQR_line_MHz": 558}, "N1": {"Vzz_1e21_V_per_m2": 2.56, "asymmetry": 0.57, "isotope": "14N", "quadrupole_coupling_size_MHz": 1.27, "highest_NQR_line_MHz": 1.13}, "N2": {"Vzz_1e21_V_per_m2": 1.27, "asymmetry": 0.02, "isotope": "14N", "quadrupole_coupling_size_MHz": 0.629, "highest_NQR_line_MHz": 0.474}}}, "structure": {"cell": {"a": 3.81, "c": 12.493}, "sites": [["Mn", "2a", 0, 0, 0], ["Th", "4e", 0, 0, 0.3607], ["N", "4c", 0, 0.5, 0], ["N", "4e", 0, 0, 0.1713]], "relaxed_in": "r²SCAN", "starting_structure": "a guess, made by putting other elements into another crystal's structure, and relaxing or resizing it with learned potentials"}, "ground_state": {"method": "r²SCAN", "program": "dft", "energy_above_hull_meV_per_atom": 0, "magnetic_order": "antiferromagnetic"}, "notes_on_the_results": {"notes": ["By Löwdin's projections, Mn's d orbitals hold 5.30 electrons, and dxy + dx²−y² − (dxz + dyz)/2 − dz² is +0.01, with z along the axis of Vzz. These counts move charge from anions to cations, so they compare only between sites with like neighbours, and to about 0.03 electron. A positive imbalance makes Vzz more positive, but uneven p orbitals, which aren't counted, often outweigh it.", "The remaining notes are on the crystal's structure and ground state.", "Calculated moments can open a gap as narrow as this crystal's in one that is really a metal, as r²SCAN's do in TaSe₂, though a real gap may also be wider."]}, "run_times": {"this_property": ["r²SCAN single point with electric field gradients (14 atoms, 200 k-points, spin-polarised): 7 s on 16 vCPUs (AMD EPYC).", "r²SCAN single point (14 atoms, 200 k-points, spin-polarised): 9 s on 16 vCPUs (AMD EPYC).", "Together these used 4.3 vCPU-minutes."]}}